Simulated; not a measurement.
{"formula": "InSiTe3", "space_group": "P-31m", "property": "point defect", "of": {"defect": "Se on Te's site"}, "method": {"name": "r²SCAN+rVV10 supercell at one k-point, searched from several starting structures in PBEsol, corrected for its size, and set against HSE06's band edges", "program": "VASP 6.6.1, with our DFT code for the band edges and the permittivity, and pydefect 0.10.1 for the correction", "known_error": "This sort of defect wasn't checked systematically, but donors' levels deeper than 0.1 eV were 0.4 eV from measured ones on average, and anion vacancies' 0.6 eV; formation energies were 0.5 eV off for Schottky and Frenkel pairs, nearly all in halides, and a like calculation of neutral oxygen vacancies was 0.8 eV off."}, "notes": ["Charges from +2 to −2 were calculated, in a supercell of 50 atoms whose images lie 10.1 Å apart. There, at one mean-value k-point, away from Γ, VASP relaxed 13 defect structures with PBEsol, and then, with r²SCAN+rVV10, the best at each charge that the defect held. A relaxation stops, often at its first step in the second functional, once it is predicted to gain under 4 meV more in the first or 8 meV in the second, and that gain is counted. One that runs out of steps may have up to 50 meV left. The size correction (after Kumagai and Oba) uses a static permittivity of 9 to 21 by axis.", "An electron that might trap itself beside it wasn't sought. Only the nearest neighbours are listed, so longer bonds may be left out.", "The remaining notes are on the crystal's structure and ground state.", "Without spin–orbit coupling, a narrow gap in r²SCAN+rVV10 of a compound of Sb, Te, Hg or Tl can be too wide as well as too narrow.", "With spin–orbit coupling a gap in r²SCAN+rVV10 is usually too narrow, so it needn't be nearer the real one than the gap without."], "values": {"host_band_gap_eV": 0.95, "stable_charges": [0], "transition_levels": [], "formation_energy_with_fermi_level_at_valence_band_top_eV": {"0": 0.08}, "formation_energy_with_fermi_level_in_mid_gap_eV": 0.08, "growth_for_these_energies": {"favours_the_defect": "most", "chemical_potentials_from_elements_at_0_K_eV": {"Se": -0.55, "Te": -0.02}, "in_equilibrium_with": ["solid InSiSe₃ (structure by analogy)"]}}, "structure": {"cell": {"a": 7.076, "c": 7.212}, "sites": [["In", "2c", "1/3", "2/3", 0], ["Si", "2e", 0, 0, 0.1602], ["Te", "6k", 0.3389, 0, 0.2627]], "relaxed_in": "r²SCAN+rVV10", "starting_structure": "a calculated one from the Materials Project"}, "ground_state": {"method": "r²SCAN+rVV10", "program": "our DFT code", "energy_above_hull_meV_per_atom": 0, "magnetic_order": "none"}, "notes_on_the_results": {"notes": ["Aligned by the mean electrostatic potential, HSE06's valence-band top lies 0.20 eV below r²SCAN+rVV10's, and its conduction-band bottom 0.11 eV above r²SCAN+rVV10's, whose gap is 0.64 eV with the supercell's settings. These values leave out spin–orbit coupling, which narrows the ground state's gap by 0.10 eV. Unless it is said below, a deep level stays put while those edges move, so its depth changes by that edge's shift.", "The defect is neutral at every Fermi level, with no level in the gap.", "At a charge of 0, it has 1 Si at 2.30 Å and 2 In at 2.87 Å, where Te had 1 Si at 2.51 Å and 2 In at 3.01 Å."]}, "run_times": {"this_property": ["Our DFT code, r²SCAN single point, 2 runs (10 atoms): 5 s (4×4×4 k-mesh) and 7 s (150 k-points) on 4 vCPUs (AMD EPYC).", "Our DFT code, r²SCAN single point with band energies (10 atoms, 81 k-points, bands at 66 k-points): 5 s on 16 vCPUs (AMD EPYC).", "Our DFT code, r²SCAN single point with band energies, 4 runs (10 atoms): from 6 s (4×4×4 k-mesh, bands at 4 k-points) to 8 s (81 k-points, bands at 33 k-points) on 4 vCPUs (AMD EPYC), summing to 29 s.", "Our DFT code, HSE06 single point with band energies (10 atoms, 4×4×4 k-mesh, bands at 3 k-points): 86 s on 16 vCPUs (AMD EPYC).", "Our DFT code, r²SCAN DFPT Γ-point phonons, permittivity and Born charges with their ground state (10 atoms, 81 k-points, 192-point k-mesh for the density and further k-points of its own for the field's response): 76 s on 16 vCPUs (AMD EPYC).", "pydefect, finite-size charge corrections, 12 runs: 3 to 4 s each on 4 vCPUs (AMD EPYC), summing to 38 s.", "Its runs, timed or not, include those on the perfect crystal, and any on an element, but not those behind its hull of competing phases."]}}